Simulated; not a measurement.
{"formula": "Sr4CeTh3P8", "space_group": "R-3m", "property": "spin–orbit splittings at the band edges", "method": {"name": "r²SCAN with spin–orbit coupling", "program": "dft", "known_error": "In our tests on 11 semiconductors with no atom heavier than tellurium, r²SCAN's split-off energies were typically 5% under the measured ones (in Carrier and Wei, arXiv:cond-mat/0403409), while its gaps are usually too narrow, and its spin splittings have had only one test against measurement (Sakano et al., arXiv:1205.3005)."}, "notes": ["The bands, and so the gap, were made self-consistent with spin–orbit coupling, with no atom moved.", "The crystal has an inversion, which with time reversal keeps every level twofold, so no band's spins are split.", "Coordinates of k are in the reciprocal axes of the conventional cell.", "The remaining notes are on the crystal's structure and ground state.", "r²SCAN leaves the 4f electron of trivalent Ce at the Fermi level, which can make an insulator a metal. A partly filled 4f shell has several states in r²SCAN, and a calculation can end in one that is up to 0.1 eV per atom above the lowest."], "caution": "The crystal's structure or ground state is in some doubt; see the notes after the results.", "values": {"r²SCAN_gap_without_the_coupling_eV": 0.79, "r²SCAN_gap_with_the_coupling_eV": 0.68, "valence_top_at": "Γ", "conduction_bottom_at": "zone-boundary point k = (0, 0.5, 1)", "valence_spin_splitting_meV": 0, "valence_spin_splitting_coefficient_α_eV_Å": 0, "conduction_spin_splitting_meV": 0, "conduction_spin_splitting_coefficient_α_eV_Å": 0}, "structure": {"cell": {"a": 8.484, "c": 20.965}, "sites": [["Sr", "3a", 0, 0, 0], ["Sr", "9e", 0.5, 0, 0], ["Ce", "3b", 0, 0, 0.5], ["Th", "9d", 0.5, 0, 0.5], ["P", "6c", 0, 0, 0.242], ["P", "18h", 0.165, 0.835, 0.5743]], "relaxed_in": "r²SCAN+rVV10", "starting_structure": "a calculated one from the Alexandria database"}, "ground_state": {"method": "r²SCAN+rVV10", "program": "dft", "energy_above_hull_meV_per_atom": 1, "magnetic_order": "none"}, "notes_on_the_results": {"notes": ["Without the coupling, neither edge is a threefold level that lies clear of the other bands, so no split-off energy is given.", "The remaining notes are on the crystal's structure and ground state.", "At its size, the gap in r²SCAN+rVV10 is typically 20 to 40% too narrow, by our tests, and can be under half the real one.", "Its Ce comes out tetravalent, with no moment, which is doubtful in a compound without N, O, F or Cl: in our tests Ce was trivalent in all 30 such compounds that had a gap and a measured structure, though most of their formulas ask for that. So the real crystal, if it exists, may have moments on Ce, and then a narrower gap or none, whatever the method's usual error."]}, "run_times": {"this_property": ["r²SCAN single point, 2 runs (16 atoms): 11 s (3×3×3 k-mesh) and 23 s (108 k-points) on 4 vCPUs (Intel Xeon).", "r²SCAN single point with band energies (16 atoms, 4×4×4 k-mesh, bands at 51 k-points): 16 s on 16 vCPUs (Intel Xeon).", "r²SCAN single point with band energies (16 atoms, 4×4×4 k-mesh, bands at 14 k-points): 29 s on 4 vCPUs (Intel Xeon).", "r²SCAN+SOC single point with band energies (16 atoms, 50 k-points, with a search for the band edges over many further k-points): 39 s on 16 vCPUs (Intel Xeon).", "Together these used 19 vCPU-minutes."]}}